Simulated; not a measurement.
{"title": "On bare monoclinic ZrO₂(-111), one Zr atom takes 1 tfac", "sort": "removal by an acid", "process": "A model of a step in thermal atomic layer etching. Materials and reagents are varied systematically, so this pair needn't be a known or workable etch.", "surface": "bare monoclinic ZrO₂(-111). The reacting atom is one of the top Zr atoms, chosen for its low coordination. It starts with 6 O as neighbours.", "notation": "Each energy is that of its equation's right side less the left, so it's negative where energy is released. What isn't in square brackets is a gas. tfac is trifluoroacetylacetonate.", "series": [{"series": "On oxides, a metal atom takes 1 tfac", "what_changes": "the surface", "here": "bare monoclinic ZrO₂(-111)"}, {"series": "On bare monoclinic ZrO₂(-111), one Zr atom takes 1 of an anionic ligand", "what_changes": "the ligand", "here": "tfac"}, {"series": "On bare monoclinic ZrO₂(-111), one Zr atom takes one tfac after another", "what_changes": "their number", "here": 1}], "method": {"slab": "The slab was cut from the bulk crystal, with 3 trilayers, of which the lowest is held. Its back is bare and relaxed. For this record DFT relaxed all but the 36 held atoms of the slab's 108 (Zr₃₆O₇₂), in a periodic cell of 11.97 by 12.18 Å at 114° (1.33 nm²) that is 27.5 Å high.", "dft": "Plane-wave PAW DFT in our DFT code, with a cutoff of 570 eV (around which the plane waves fade out), the Γ point alone, Gaussian smearing of 0.02 eV and a dipole correction. Each gas is one molecule in a box, at the same cutoff. Structures were converged on r²SCAN+rVV10's own forces, to 0.03 eV/Å unless a doubt says otherwise, by our optimiser, in which a learned potential only chooses the next point. Each energy is then a single point with a search for lower electronic states, magnetic ones included. The values in HSE06-D3(BJ), rev-vdW-DF2, RPBE and ωB97M-V are such single points on r²SCAN+rVV10's structures, and not those methods' own minima or saddles. RPBE has no dispersion term, so can put a state that dispersion binds, as it does a large adsorbed molecule, far too high. VASP 6.6.1 repeated r²SCAN+rVV10's single points, with its own PAW datasets and a cutoff of 600 eV.", "search": "Each changed surface was searched with the potential PET-MAD-S 1.6, learned from r²SCAN without spin, with D3(BJ) added, in 432 relaxations from random starts, short hot dynamics, ligands placed anew, hops of anions and hops of protons. Only forms in which every ligand is whole and bonded to the reacting atom, and no other metal atom has moved by over 1.6 Å, were counted. Those counts include a deeper search, from new starts and with more moves of anions, for the surface with 1 tfac on its Zr atom and 1 H on its O atoms. Molecules' shapes and spins were searched with the learned potential OrbMol-v2. DFT relaxed the lowest one or few of each, and its own lowest is given. A lower form may exist."}, "known_errors": ["This sort missed our check against whether acetylacetone etches oxide powders continuously, a little or not at all, which tests only an order. Over 9 cases, the energy of an atom's whole removal from one flat face in r²SCAN+rVV10 put 7 of 20 like pairs (35%) in the measured order, where the mark was 75% and chance gives 50%. So these energies alone don't tell which oxides an acid etches. No other acid was tested. Split afterwards, 4 of 6 pairs of one valence were right, but only 3 of the other 14. The likely reason is that these energies lack the entropy of the gas that is used up, and so favour a metal that takes more ligands.", "A search with twice the effort and another seed led DFT to a form of one of the changed surfaces over 0.1 eV lower in 11 of 46 repeated cases (by up to 1.33 eV). Those repeats were made without any deeper search. On halides, slabs with 1.5 to 2.1 times the atoms changed 12 cases' energies by 0.076 eV on average (2.1% of their mean size), and by at most 0.22. VASP, on the same structures and where it found the same total moments, changed 26 cases' energies by 0.035 eV on average (1.3% of their mean size), and by at most 0.18. A finer k-mesh changed 24 cases' energies by 0.007 eV on average (0.2% of their mean size), and by at most 0.08.", "With two or more ligands on the atom, one search alone can miss a far lower form. ", "Molecules and crystals passed our check of the changes between like cases, against measured or tabulated enthalpies, which include the vibrations that these energies lack. r²SCAN+rVV10's mean errors, with their shares of the enthalpies' mean size, were 0.17 eV (5%) for 19 sublimations of halides, 0.10 eV (9%) for 13 gaseous dimers and adducts, 0.31 eV (33%) for 9 gas reactions that each exchange two to four F for Cl (half of it from InF₃ alone) and 0.33 eV (35%) for 4 reactions that form gaseous acetylacetonates. In the first two groups its values mostly lie above the enthalpies. On r²SCAN+rVV10's structures the four shares were 4, 8, 50 and 52% in HSE06-D3(BJ); 11, 10, 39 and 46% in rev-vdW-DF2; 43, 42, 41 and 53% in RPBE; 4, 5, 35 and 24% in ωB97M-V.", "Energies are electronic ones, extrapolated to no smearing, with no zero-point, thermal or entropy terms and no spin–orbit coupling. They hold for this slab and coverage, and the slab's size wasn't varied for this case.", "These are differences between minima. No barrier was calculated, nor any decomposition of the ligands, and each gas is the one written molecule, though some would condense or form larger ones."], "values": [{"quantity": "energy to take up the last ligand from its acid", "definition": "[the starting surface] + Htfac → [the surface with 1 tfac on its Zr atom and 1 H on its O atoms]", "eV": {"r²SCAN+rVV10": -2.8, "HSE06-D3(BJ)": -2.75, "rev-vdW-DF2": -2.34, "RPBE": -0.86, "ωB97M-V": -2.99, "r²SCAN+rVV10 in VASP": -2.78}, "agreement": "The 4 methods with dispersion agree on the sign, and span 0.65 eV, or 23% of r²SCAN+rVV10's value. RPBE, without dispersion, has the same sign as r²SCAN+rVV10."}], "states": {"about": "All of these are r²SCAN+rVV10's, unless a key names another method. An atom's number is its place in the cell, and a bonded neighbour is any atom within about 1.3 times the sum of the covalent radii. A slab's gap and edges are those of the whole thin slab at its k-points, surface states and underside included, so they aren't the material's own. The dipole is the whole cell's, and is positive where its positive end is on top. Numbers differ from state to state. Positions are those of the reacting atom, its ligands and their bonded neighbours, or of the atoms around a vacancy, with the vacuum along +z.", "each": [{"state": "the starting surface", "formula": "Zr₃₆O₇₂", "bonded_neighbours_Å": {"Zr99": "O106 1.98, O75 2.00, O96 2.13, O78 2.26, O105 2.27, O102 2.28"}, "bonds_that_tie_it_to_the_surface_Å": {"Zr99": [1.98, 2.0, 2.13, 2.26, 2.27, 2.28]}, "bader_charges_e": {"Zr99": 2.65}, "gap_eV": {"r²SCAN+rVV10": 4.17, "HSE06-D3(BJ)": 5.26}, "band_edges_from_the_vacuum_eV": {"r²SCAN+rVV10": {"highest_filled": -6.88, "lowest_empty": -2.71}, "HSE06-D3(BJ)": {"highest_filled": -7.57, "lowest_empty": -2.31}}, "dipole_e_Å": 0.0, "positions_Å": "O75 -0.26 2.79 12.31; O78 -3.07 3.64 12.66; O96 0.11 5.24 13.88; Zr99 -1.19 3.55 13.91; O102 -2.42 1.66 14.27; O105 -2.34 5.45 14.36; O106 0.34 2.67 14.81"}, {"state": "the surface with 1 tfac on its Zr atom and 1 H on its O atoms", "formula": "Zr₃₆C₅H₅O₇₄F₃", "other_starts_relaxed_by_dft_lie_higher_by_eV": [0.08, 0.32], "bonded_neighbours_Å": {"Zr99": "O75 2.09, O96 2.12, O78 2.16, O118 2.19, O106 2.20, O105 2.24, O102 2.24", "H123": "O106 0.96"}, "bonds_that_tie_it_to_the_surface_Å": {"Zr99": [2.09, 2.12, 2.16, 2.2, 2.24, 2.24]}, "ligands'_bonds_to_metal_atoms_Å": ["tfac: O109–Zr89 2.14, F114–Zr91 2.54, O118–Zr99 2.19"], "rise_from_its_starting_place_Å": 0.08, "bader_charges_e": {"Zr99": 2.73, "O109": -1.26, "O118": -1.26, "sum over the ligands": -0.76}, "gap_eV": {"r²SCAN+rVV10": 3.16, "HSE06-D3(BJ)": 4.2}, "band_edges_from_the_vacuum_eV": {"r²SCAN+rVV10": {"highest_filled": -6.13, "lowest_empty": -2.97}, "HSE06-D3(BJ)": {"highest_filled": -6.8, "lowest_empty": -2.6}}, "dipole_e_Å": 0.55, "positions_Å": "O75 -0.22 2.75 12.39; O78 -3.03 3.64 12.72; Zr89 -4.27 2.06 13.48; Zr91 -7.46 3.31 13.63; O96 0.09 5.21 13.87; Zr99 -1.28 3.59 13.99; O102 -2.22 1.56 14.13; O105 -2.36 5.52 14.31; O106 0.52 2.69 14.87; O109 -4.22 2.69 15.53; C110 -4.52 3.31 16.58; C111 -5.97 3.10 17.03; F112 -6.29 3.71 18.17; F113 -6.24 1.80 17.16; F114 -6.83 3.59 16.08; C115 -3.68 4.10 17.34; C116 -2.31 4.28 17.04; C117 -1.52 5.27 17.84; O118 -1.70 3.66 16.13; H119 -4.09 4.62 18.19; H120 -1.49 6.20 17.27; H121 -0.49 4.93 17.96; H122 -1.97 5.49 18.81; H123 0.45 2.30 15.75"}, {"state": "Htfac", "formula": "C₅H₅O₂F₃", "bonded_neighbours_Å": {"H1": "O11 1.02"}, "bader_charges_e": {"H1": 0.65, "O11": -1.19}}]}, "run_times": ["r²SCAN+rVV10 relaxation in our DFT code, with the learned potential PET-MAD choosing the steps, 4 runs (108 to 123 atoms): 32 to 112 s each on 16 vCPUs (AMD EPYC, Intel Xeon).", "r²SCAN+rVV10 single point in our DFT code, with a search for lower electronic states, 4 runs (108 to 123 atoms): 66 to 132 s each on 16 vCPUs (AMD EPYC).", "search for low forms with the learned potential PET-MAD and D3(BJ), 3 runs (111 to 123 atoms): 1,821 to 2,710 s each on 16 vCPUs (AMD EPYC, Intel Xeon).", "search for low forms with the learned potential PET-MAD and D3(BJ), 2 runs (108 to 111 atoms): 1,792 to 2,085 s each on 32 vCPUs (AMD EPYC, Intel Xeon).", "rev-vdW-DF2 single point in our DFT code, with a search for lower electronic states, 2 runs (108 to 123 atoms): 32 to 81 s each on 16 vCPUs (AMD EPYC, Intel Xeon).", "RPBE single point in our DFT code, with a search for lower electronic states, 2 runs (108 to 123 atoms): 24 to 133 s each on 16 vCPUs (AMD EPYC, Intel Xeon).", "HSE06-D3(BJ) single point in our DFT code, with a search for lower electronic states (108 atoms): 20 s on one H200.", "ωB97M-V single point in our DFT code, with a search for lower electronic states (108 atoms): 36 s on one H200.", "HSE06-D3(BJ) single point in our DFT code, with a search for lower electronic states (123 atoms): 929 s on 16 vCPUs (Intel Xeon).", "ωB97M-V single point in our DFT code, with a search for lower electronic states (123 atoms): 3,218 s on 16 vCPUs (Intel Xeon).", "search for a molecule's low forms with the learned potential OrbMol-v2 (15 atoms): 101 s on 8 vCPUs (AMD EPYC).", "r²SCAN+rVV10 relaxation of a molecule in our DFT code, with the learned potential OrbMol-v2 choosing the steps (15 atoms): 47 s on 16 vCPUs (AMD EPYC).", "r²SCAN+rVV10 single point of a molecule in our DFT code, with a search for lower electronic states (15 atoms): 43 s on 16 vCPUs (AMD EPYC).", "rev-vdW-DF2 single point of a molecule in our DFT code, with a search for lower electronic states (15 atoms): 20 s on 16 vCPUs (AMD EPYC).", "RPBE single point of a molecule in our DFT code, with a search for lower electronic states (15 atoms): 10 s on 16 vCPUs (AMD EPYC).", "HSE06-D3(BJ) single point of a molecule in our DFT code, with a search for lower electronic states (15 atoms): 19 s on one H200.", "ωB97M-V single point of a molecule in our DFT code, with a search for lower electronic states (15 atoms): 22 s on one H200."]}